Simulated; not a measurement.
{"material": "Hf0.5Zr0.5O2 with Sc on 6.25% of the cation sites, compensating vacancies on 1.56% of the O sites and uncompensated vacancies on 1.56% of the O sites, stress-free", "wanted": "its permittivity, stiffness and piezoelectric constants", "series": ["Hf0.5Zr0.5O2 with 2 Sc on cation sites, 1 anion vacancy and n uncompensated anion vacancies, in a cell of 32 formula units, stress-free: the number n changes", "Hf0.5Zr0.5O2 with 2 X on cation sites, 1 anion vacancy and 1 uncompensated anion vacancy, in a cell of 32 formula units, stress-free: the element X changes", "Fluorite oxides with 2 Sc on cation sites, 1 anion vacancy and 1 uncompensated anion vacancy, in a cell of 32 formula units, stress-free: the host changes"], "method": "Plane-wave PAW DFT in our DFT code, at 0 K, in a neutral periodic cell of 32 formula units, Hf15Zr15Sc2O62, with a smooth cutoff centred at 570 eV (510 in HSE06). Structures were searched with the learned potential PET-MAD, and relaxed on the forces of r²SCAN+rVV10. The cations are in one fixed quasi-random arrangement. Vacancies and guest anions are on the lowest sites that a search of each stress-free phase found. The search for the tetragonal phase leans against forms in which Hf and Zr lose their eighth bond, so such a form can lie lower. The cell's edges are relaxed and its angles held, but for the monoclinic one. Values in r²SCAN, PBEsol, LDA and HSE06 are each relaxed again in that functional, on its own lattice. Gaps are between the last filled and the first empty level on four k-points that include Γ, after a search for lower electronic states. Optical permittivities and Born charges are by perturbation theory, on k-points that our DFT code refines. The ions' harmonic response, the stiffness and the Berry phases are by finite differences on the k-point (¼, ¼, ¼), and in HSE06 on those four points.", "definitions": "Permittivities are relative and at fixed strain, stiffnesses are at fixed field, and piezoelectric constants are the proper ones. All are those of one domain, with no part from moving walls, hopping defects or a change of phase. Axes 1, 2 and 3 are x, y and z, which lie along or near each cell's a, b and c. In the polar phase a is the long axis, and c points along the polarisation as counted from the fluorite structure. The tetragonal phase has a cell like the fluorite's, and its fourfold axis is that of its largest shift, which is usually a. d33f is along c, with the plane across it clamped. A mean is a third of the trace. The effective polar frequency is that at which one vibration with all the Born charges' strength would give the ions' part of the permittivity. The shifts are means along axis 3, for a field or a strain along it, and linearity is tested only there. Coordinations are Hoppe's effective ones.", "known_errors": ["Mean errors of r²SCAN+rVV10 against measurements at room temperature, with marks that were set beforehand: monoclinic and polar fluorites' static permittivity, 17% on 4 values (mark 25%); bulk yttria-stabilised zirconia's static permittivity, 21% on 4 values (mark 20%) and 44% on 1 change with doping, which misses; doped tetragonal and cubic films' static permittivity, 41% on 6 values (mark 25%), which misses; yttria-stabilised zirconia's optical permittivity, 9% on 1 value (mark 10%).", "For HfO2 and its alloys alone, the sizes were off by these amounts: static permittivity −31 to +145% (8 values).", "For ZrO2 and its alloys alone, the sizes were off by these amounts: static permittivity −11 to +27% (6 values); optical permittivity +9% (1 value).", "Laboratories differ by up to about half on these permittivities. Stiffnesses, piezoelectric constants, strained films and uncompensated vacancies weren't checked against measurements.", "Against denser k-meshes, in one or two doped cells, the semilocal permittivities, stiffnesses and e33 moved by 0.2% at most, and the shears' e by under 2%, but the one k-point splits tetragonal HfO2's two equal principal values by up to 6%.", "In 16 polar cells VASP, along our DFT code's patterns of shifts, differed on average by 2.9% in the ions' part of ε33, 3.7% in e33 and 0.6% in C33.", "In 3 doped hafnias, the standard deviation between two or three quasi-random arrangements was 0 to 2% in the monoclinic phase's mean static permittivity, 1 to 5% in the polar one's, 18 to 39% in the tetragonal one's and 7 to 43% in e33.", "In 5 doped zirconias, the standard deviation between two or three quasi-random arrangements was 0 to 1% in the monoclinic phase's mean static permittivity, 1 to 10% in the polar one's, 2 to 7% in the tetragonal one's and 3 to 32% in e33."], "doubts": ["Some of these results are doubtful; see the notes after them."], "phases": {"polar orthorhombic (Pca2₁)": {"mean_static_permittivity": {"r²SCAN+rVV10": 22.9, "r²SCAN": 23.5, "PBEsol": 24.2, "LDA": 22.9, "HSE06": 22.6}, "static_permittivity_11_22_33": {"r²SCAN+rVV10": [20.0, 23.9, 24.7], "r²SCAN": [20.5, 24.8, 25.4], "PBEsol": [21.3, 25.7, 25.6], "LDA": [20.1, 24.2, 24.2], "HSE06": [19.7, 23.6, 24.4]}, "mean_optical_permittivity": {"r²SCAN+rVV10": 5.06, "r²SCAN": 5.03, "PBEsol": 5.54, "LDA": 5.57, "HSE06": 4.67}, "e33_C_per_m2": {"r²SCAN+rVV10": -1.51, "r²SCAN": -1.35, "PBEsol": -1.45, "LDA": -1.64, "HSE06": -1.3}, "e31_C_per_m2": {"r²SCAN+rVV10": -1.38, "r²SCAN": -1.61, "PBEsol": -1.31, "LDA": -1.01, "HSE06": -1.67}, "e32_C_per_m2": {"r²SCAN+rVV10": -1.53, "r²SCAN": -1.51, "PBEsol": -1.47, "LDA": -1.43, "HSE06": -1.43}, "e15_C_per_m2": {"r²SCAN+rVV10": -0.21, "r²SCAN": -0.26, "PBEsol": -0.21, "LDA": -0.13, "HSE06": -0.28}, "e24_C_per_m2": {"r²SCAN+rVV10": 0.61, "r²SCAN": 0.6, "PBEsol": 0.64, "LDA": 0.67, "HSE06": 0.52}, "d33_pm_per_V": {"r²SCAN+rVV10": -2.6, "r²SCAN": -2.0, "PBEsol": -2.6, "LDA": -3.4, "HSE06": -1.8}, "d31_pm_per_V": {"r²SCAN+rVV10": -2.0, "r²SCAN": -3.2, "PBEsol": -1.9, "LDA": -0.5, "HSE06": -3.6}, "d32_pm_per_V": {"r²SCAN+rVV10": -2.3, "r²SCAN": -2.1, "PBEsol": -2.4, "LDA": -2.3, "HSE06": -1.8}, "d15_pm_per_V": {"r²SCAN+rVV10": -2.5, "r²SCAN": -3.3, "PBEsol": -2.6, "LDA": -1.5, "HSE06": -3.7}, "d24_pm_per_V": {"r²SCAN+rVV10": 7.1, "r²SCAN": 7.2, "PBEsol": 8.1, "LDA": 7.9, "HSE06": 6.0}, "d33f_pm_per_V": {"r²SCAN+rVV10": -3.99, "r²SCAN": -3.56, "PBEsol": -3.99, "LDA": -4.4, "HSE06": -3.32}, "C11_C22_C33_GPa": {"r²SCAN+rVV10": [371, 385, 378], "r²SCAN": [351, 384, 381], "PBEsol": [357, 369, 363], "LDA": [392, 387, 374], "HSE06": [347, 395, 392]}, "C23_C13_C12_GPa": {"r²SCAN+rVV10": [128, 114, 148], "r²SCAN": [127, 106, 138], "PBEsol": [126, 114, 144], "LDA": [134, 130, 163], "HSE06": [129, 102, 135]}, "C44_C55_C66_GPa": {"r²SCAN+rVV10": [86, 85, 120], "r²SCAN": [84, 79, 115], "PBEsol": [80, 80, 114], "LDA": [84, 88, 124], "HSE06": [87, 77, 115]}, "Hill_bulk_and_shear_moduli_GPa": {"r²SCAN+rVV10": [212, 106], "r²SCAN": [206, 103], "PBEsol": [206, 100], "LDA": [223, 106], "HSE06": [207, 104]}, "gap_eV": {"r²SCAN+rVV10": 1.51, "r²SCAN": 1.57, "PBEsol": 1.26, "LDA": 1.17, "HSE06": 2.22}, "lattice_constants_A": {"r²SCAN+rVV10": [5.244, 5.039, 5.066], "r²SCAN": [5.259, 5.051, 5.08], "PBEsol": [5.235, 5.033, 5.058], "LDA": [5.19, 4.995, 5.015], "HSE06": [5.25, 5.046, 5.075]}, "what_explains_them_in_r²SCAN+rVV10": {"volume_per_cation_site_A3": 33.47, "density_g_per_cm3": 7.95, "by_element": {"Sc": {"coordination": 6.2, "bond_A": 2.136, "bader_charge_e": 2.12, "mean_born_charge_e": 3.99, "shift_against_O_pm_per_MV_per_cm": 1.0, "shift_against_O_pm_per_percent_of_strain": -1.5}, "Hf": {"coordination": 6.6, "bond_A": 2.127, "bader_charge_e": 2.72, "mean_born_charge_e": 5.24, "shift_against_O_pm_per_MV_per_cm": 0.78, "shift_against_O_pm_per_percent_of_strain": -1.06}, "Zr": {"coordination": 6.5, "bond_A": 2.139, "bader_charge_e": 2.61, "mean_born_charge_e": 5.18, "shift_against_O_pm_per_MV_per_cm": 0.84, "shift_against_O_pm_per_percent_of_strain": -1.12}, "O": {"coordination": 3.4, "bond_A": 2.133, "bader_charge_e": -1.36, "mean_born_charge_e": -2.65}}, "largest_shear_stress_that_the_held_shape_leaves_GPa": 0.8, "anions'_mean_polar_shift_A": 0.275, "vacancies'_and_guest_anions'_sites": [{"what": "anion vacancy", "bonded_sites": ["Hf", "Zr", "Zr", "Zr"], "nearest_dopant_A": 4.0, "nearest_vacancy_A": 3.9}, {"what": "anion vacancy", "bonded_sites": ["Hf", "Sc", "Zr"], "nearest_dopant_A": 2.0, "nearest_vacancy_A": 3.9}], "effective_polar_frequency_per_cm": 310, "ions'_part_of_the_permittivity_33": {"linear": 19.7, "between fields of ±1 MV/cm": 19.7}, "with_the_ions_clamped": {"e33_C_per_m2": 0.6, "C33_GPa": 429}, "ions'_part_of_e33_C_per_m2": {"linear": -2.11, "between strains of ±0.5%": -2.11}}}, "tetragonal (P4₂/nmc)": {"mean_static_permittivity": {"r²SCAN+rVV10": 43.4, "r²SCAN": 45.2, "PBEsol": 44.3, "LDA": 47.9, "HSE06": 38.4}, "static_permittivity's_principal_values": {"r²SCAN+rVV10": [19.7, 45.8, 64.8], "r²SCAN": [19.8, 49.9, 66.0], "PBEsol": [21.2, 48.2, 63.4], "LDA": [20.9, 55.9, 66.9], "HSE06": [19.7, 44.8, 50.7]}, "mean_optical_permittivity": {"r²SCAN+rVV10": 5.06, "r²SCAN": 5.03, "PBEsol": 5.54, "LDA": 5.63, "HSE06": 4.69}, "Hill_bulk_and_shear_moduli_GPa": {"r²SCAN+rVV10": [190, 64]}, "gap_eV": {"r²SCAN+rVV10": 1.5, "r²SCAN": 1.51, "PBEsol": 1.19, "LDA": 1.13, "HSE06": 2.19}, "lattice_constants_A": {"r²SCAN+rVV10": [5.163, 5.065, 5.068], "r²SCAN": [5.185, 5.078, 5.081], "PBEsol": [5.15, 5.059, 5.062], "LDA": [5.084, 5.012, 5.015], "HSE06": [5.17, 5.071, 5.072]}, "share_of_Hf_and_Zr_with_eight_bonds_of_those_that_vacancies_allow": {"r²SCAN+rVV10": 0.8, "r²SCAN": 0.71, "PBEsol": 0.71, "LDA": 1.0, "HSE06": 0.67}, "what_explains_them_in_r²SCAN+rVV10": {"volume_per_cation_site_A3": 33.14, "density_g_per_cm3": 8.029, "by_element": {"Sc": {"coordination": 6.3, "bond_A": 2.154, "bader_charge_e": 2.12, "mean_born_charge_e": 3.93, "shift_against_O_pm_per_MV_per_cm": 2.47}, "Hf": {"coordination": 6.6, "bond_A": 2.13, "bader_charge_e": 2.73, "mean_born_charge_e": 5.3, "shift_against_O_pm_per_MV_per_cm": 2.89}, "Zr": {"coordination": 6.6, "bond_A": 2.157, "bader_charge_e": 2.62, "mean_born_charge_e": 5.22, "shift_against_O_pm_per_MV_per_cm": 2.99}, "O": {"coordination": 3.4, "bond_A": 2.144, "bader_charge_e": -1.36, "mean_born_charge_e": -2.67}}, "largest_shear_stress_that_the_held_shape_leaves_GPa": 0.6, "anions'_mean_tetragonal_shift_along_a_b_c_A": [0.25, 0.0, 0.01], "vacancies'_and_guest_anions'_sites": [{"what": "anion vacancy", "bonded_sites": ["Hf", "Zr", "Zr", "Zr"], "nearest_dopant_A": 4.1, "nearest_vacancy_A": 5.7}, {"what": "anion vacancy", "bonded_sites": ["Hf", "Hf", "Sc", "Zr"], "nearest_dopant_A": 2.1, "nearest_vacancy_A": 5.7}], "effective_polar_frequency_per_cm": 211, "ions'_part_of_the_permittivity_33": {"linear": 52.0, "between fields of ±1 MV/cm": 68.4}}}, "monoclinic (P2₁/c)": {"mean_static_permittivity": {"r²SCAN+rVV10": 18.3, "r²SCAN": 18.6, "PBEsol": 19.3, "LDA": 18.3, "HSE06": 17.9}, "static_permittivity's_principal_values": {"r²SCAN+rVV10": [15.4, 19.1, 20.4], "r²SCAN": [15.8, 19.3, 20.8], "PBEsol": [16.2, 20.0, 21.6], "LDA": [15.3, 19.0, 20.6], "HSE06": [15.5, 18.4, 19.8]}, "mean_optical_permittivity": {"r²SCAN+rVV10": 4.86, "r²SCAN": 4.82, "PBEsol": 5.29, "LDA": 5.31, "HSE06": 4.49}, "Hill_bulk_and_shear_moduli_GPa": {"r²SCAN+rVV10": [180, 93]}, "gap_eV": {"r²SCAN+rVV10": 1.65, "r²SCAN": 1.68, "PBEsol": 1.36, "LDA": 1.29, "HSE06": 2.34}, "lattice_constants_A": {"r²SCAN+rVV10": [5.277, 5.116, 5.193], "r²SCAN": [5.31, 5.139, 5.19], "PBEsol": [5.28, 5.116, 5.181], "LDA": [5.226, 5.071, 5.148], "HSE06": [5.308, 5.142, 5.174]}, "what_explains_them_in_r²SCAN+rVV10": {"angles_deg": [90.0, 90.0, 99.3], "volume_per_cation_site_A3": 34.59, "density_g_per_cm3": 7.693, "by_element": {"Sc": {"coordination": 5.8, "bond_A": 2.115, "bader_charge_e": 2.09, "mean_born_charge_e": 3.94, "shift_against_O_pm_per_MV_per_cm": 0.52}, "Hf": {"coordination": 6.5, "bond_A": 2.123, "bader_charge_e": 2.64, "mean_born_charge_e": 5.01, "shift_against_O_pm_per_MV_per_cm": 0.5}, "Zr": {"coordination": 6.6, "bond_A": 2.137, "bader_charge_e": 2.68, "mean_born_charge_e": 5.26, "shift_against_O_pm_per_MV_per_cm": 0.54}, "O": {"coordination": 3.4, "bond_A": 2.13, "bader_charge_e": -1.35, "mean_born_charge_e": -2.61}}, "largest_shear_stress_that_the_held_shape_leaves_GPa": 0.2, "vacancies'_and_guest_anions'_sites": [{"what": "anion vacancy", "bonded_sites": ["Hf", "Hf", "Hf", "Sc"], "nearest_dopant_A": 2.2, "nearest_vacancy_A": 4.0}, {"what": "anion vacancy", "bonded_sites": ["Hf", "Sc", "Zr"], "nearest_dopant_A": 2.0, "nearest_vacancy_A": 4.0}], "effective_polar_frequency_per_cm": 350, "ions'_part_of_the_permittivity_33": {"linear": 14.1, "between fields of ±1 MV/cm": 14.1}}}}, "changes": {"from": "Hf0.5Zr0.5O2 with Sc on 6.25% of the cation sites and compensating vacancies on 1.56% of the O sites, stress-free", "the polar phase's mean static permittivity": {"r²SCAN+rVV10": 0.2, "r²SCAN": 0.1, "PBEsol": 0.2, "LDA": 0.3, "HSE06": 0.2, "methods_agree_on_the_sign": "too close to tell"}, "the polar phase's e33, in C/m²": {"r²SCAN+rVV10": -0.19, "r²SCAN": -0.18, "PBEsol": -0.19, "LDA": -0.21, "HSE06": -0.15, "methods_agree_on_the_sign": "yes"}, "the polar phase's d33 with its plane clamped, in pm/V": {"r²SCAN+rVV10": -0.63, "r²SCAN": -0.58, "PBEsol": -0.65, "LDA": -0.75, "HSE06": -0.46, "methods_agree_on_the_sign": "yes"}, "the tetragonal phase's mean static permittivity": {"r²SCAN+rVV10": -13.6, "r²SCAN": -36.5, "PBEsol": -17.7, "LDA": 4.3, "HSE06": -24.0, "methods_agree_on_the_sign": "no"}, "the monoclinic phase's mean static permittivity": {"r²SCAN+rVV10": 0.1, "r²SCAN": 0.0, "PBEsol": 0.2, "LDA": 0.2, "HSE06": 0.0, "methods_agree_on_the_sign": "too close to tell"}}, "r²SCAN+rVV10_structure_of_the_polar_phase": {"cell_A": [[10.488, 0.0, 0.0], [0.0, 10.078, 0.0], [0.0, 0.0, 10.132]], "fractional_positions": {"Sc": "0.9839 0.9939 0.9971; 0.7764 0.4718 0.7400", "Hf": "0.9827 0.9898 0.5013; 0.0180 0.7605 0.2499; 0.9844 0.4916 0.4986; 0.0170 0.2570 0.7510; 0.7356 0.7559 0.5010; 0.7345 0.2565 0.4984; 0.4995 0.7659 0.7416; 0.5153 0.7565 0.2494; 0.4874 0.4917 0.0024; 0.4869 0.4902 0.5032; 0.5188 0.2623 0.7507; 0.2672 0.9908 0.2478; 0.2330 0.7596 0.0001; 0.2309 0.7584 0.4989; 0.2319 0.2604 0.0017", "Zr": "0.0125 0.7574 0.7544; 0.9817 0.4918 0.9992; 0.0168 0.2552 0.2478; 0.7682 0.9899 0.7511; 0.7667 0.9907 0.2505; 0.7411 0.7671 0.0191; 0.7668 0.4918 0.2530; 0.7369 0.2581 0.0016; 0.4823 0.9963 0.9919; 0.4839 0.9948 0.4969; 0.5155 0.2596 0.2514; 0.2577 0.9940 0.7491; 0.2670 0.4906 0.7508; 0.2662 0.4919 0.2509; 0.2334 0.2580 0.4993", "O": "0.8625 0.8537 0.8758; 0.8816 0.8522 0.6252; 0.8674 0.8531 0.3774; 0.8861 0.8563 0.1296; 0.9172 0.5939 0.8237; 0.8191 0.5890 0.5672; 0.9362 0.5904 0.3198; 0.8167 0.5897 0.0737; 0.8724 0.3464 0.8739; 0.8859 0.3507 0.6224; 0.8664 0.3551 0.3754; 0.8833 0.3561 0.1251; 0.9341 0.0871 0.8112; 0.8143 0.0862 0.5673; 0.9353 0.0880 0.3218; 0.8136 0.0879 0.0701; 0.6158 0.8636 0.8795; 0.6297 0.8922 0.6252; 0.6153 0.8942 0.3670; 0.5747 0.6536 0.5863; 0.6824 0.6590 0.3254; 0.5737 0.6620 0.0712; 0.6207 0.3984 0.8749; 0.6343 0.3886 0.6239; 0.6167 0.3943 0.3769; 0.6327 0.3944 0.1257; 0.6779 0.1532 0.8249; 0.5659 0.1599 0.5702; 0.6836 0.1607 0.3211; 0.5677 0.1556 0.0738; 0.3600 0.8569 0.8705; 0.3779 0.8573 0.6201; 0.3649 0.8536 0.3716; 0.3944 0.8603 0.1215; 0.4457 0.5942 0.8239; 0.3229 0.5951 0.5743; 0.4366 0.5901 0.3245; 0.3223 0.5945 0.0722; 0.3704 0.3571 0.8761; 0.3857 0.3564 0.6259; 0.3676 0.3577 0.3769; 0.3836 0.3560 0.1245; 0.4344 0.0877 0.8122; 0.3148 0.0890 0.5665; 0.4332 0.0904 0.3191; 0.3168 0.0906 0.0668; 0.1149 0.8925 0.8756; 0.1300 0.8929 0.6240; 0.1165 0.8954 0.3756; 0.1408 0.8892 0.1279; 0.1826 0.6568 0.8229; 0.0691 0.6570 0.5718; 0.1839 0.6596 0.3223; 0.0675 0.6597 0.0700; 0.1179 0.3958 0.8745; 0.1345 0.3948 0.6252; 0.1162 0.3935 0.3746; 0.1348 0.3965 0.1245; 0.1855 0.1642 0.8199; 0.0667 0.1579 0.5702; 0.1861 0.1596 0.3172; 0.0681 0.1620 0.0681"}}, "notes_on_the_results": {"doubts": ["In r²SCAN, PBEsol and HSE06 the tetragonal cell has distorted with the cell's own period, and only 67 to 71% of the Hf and Zr that could have eight bonds keep them. That can halve its permittivity. The other methods are in a less distorted form.", "The tetragonal phase's ions don't respond linearly to fields of ±1 MV/cm in r²SCAN+rVV10, so its linear values may hold only for much smaller ones."]}, "run_times": ["one phase's search with PET-MAD, and its r²SCAN+rVV10 relaxations in our DFT code, 3 runs (95 atoms): 752 to 953 s each on 4 vCPUs (AMD EPYC).", "one phase's search with PET-MAD, and its r²SCAN+rVV10 relaxations in our DFT code, 3 runs (95 atoms): 1,273 to 1,340 s each on 8 vCPUs (AMD EPYC).", "r²SCAN+rVV10 single points in our DFT code with a vacancy on each distinct site, and relaxations with steps from PET-MAD, 3 runs (94 atoms): 1,269 to 1,982 s each on 8 vCPUs (AMD EPYC).", "r²SCAN+rVV10 relaxations and responses to fields and strains, for 3 phases, in our DFT code (94 atoms): 318 s on one H200.", "the phases relaxed again in r²SCAN, in our DFT code, with steps from PET-MAD (94 atoms): 328 s on 8 vCPUs (AMD EPYC).", "r²SCAN relaxations and responses to fields and strains, for 3 phases, in our DFT code (94 atoms): 174 s on one H200.", "the phases relaxed again in PBEsol, in our DFT code, with steps from PET-MAD (94 atoms): 231 s on 8 vCPUs (AMD EPYC).", "PBEsol relaxations and responses to fields and strains, for 3 phases, in our DFT code (94 atoms): 103 s on one H200.", "the phases relaxed again in LDA, in our DFT code, with steps from PET-MAD (94 atoms): 494 s on 8 vCPUs (AMD EPYC).", "LDA relaxations and responses to fields and strains, for 3 phases, in our DFT code (94 atoms): 90 s on one H200.", "HSE06 relaxations and responses to fields and strains, for 3 phases, in our DFT code (94 atoms): 470 s on one H200."]}